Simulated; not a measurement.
{"formula": "BaZnSn", "space_group": "P-6m2", "property": "band gap", "method": {"name": "HSE06, without phonons or spin–orbit coupling, but for the values that name the coupling", "program": "dft", "known_error": "In our tests HSE06 closed several narrow gaps, of up to 0.3 eV, and an optical one of 0.75 eV. A zero can also be false where the real crystal has a lower symmetry."}, "values": {"band_gap_eV": 0.0, "band_gap_with_spin_orbit_eV": 0.0}, "structure": {"cell": {"a": 4.656, "c": 5.064}, "sites": [["Ba", "1a", 0, 0, 0], ["Zn", "1d", "1/3", "2/3", 0.5], ["Sn", "1f", "2/3", "1/3", 0.5]], "relaxed_in": "r²SCAN", "starting_structure": "a calculated one from the Alexandria database"}, "ground_state": {"method": "r²SCAN", "program": "dft", "energy_above_hull_meV_per_atom": 13, "band_gap_eV": 0.0, "band_gap_with_spin_orbit_eV": 0.0, "magnetic_order": "none"}, "notes_on_the_results": {"notes": ["The valence and conduction bands overlap, by at least 0.40 eV.", "When HSE06 is made self-consistent with spin–orbit coupling, any gap is still under 0.05 eV.", "The remaining notes are on the crystal's structure and ground state.", "The crystal lies 13 meV per atom above another structure of this formula, a measured one (COD 1527804) in space group P6_3/mmc."]}, "run_times": {"this_property": ["HSE06 single point with band energies (3 atoms, 6×6×6 k-mesh, bands at 2 k-points): 37 s on 16 vCPUs (Intel Xeon).", "HSE06+SOC single point with band energies (3 atoms, 6×6×6 k-mesh, bands at 1 k-point): 2.1 min on 16 vCPUs (Intel Xeon).", "Together these used 44 vCPU-minutes."]}}